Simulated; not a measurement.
{"formula": "Ca4As2Te", "space_group": "Fd-3m", "property": "band gap", "method": {"name": "HSE06, without phonons or spin–orbit coupling, but for the values that name the coupling", "program": "dft", "known_error": "In our tests on 150 semiconductors to which it gave 1 to 4 eV, HSE06 missed the measured gap by 0.3 eV on average, and was up to about 1 eV too narrow in ionic ones."}, "notes": ["The change that spin–orbit coupling makes to the gap is from HSE06 made self-consistent with it.", "In our tests on 16 gaps under 4 eV, HSE06 with the coupling was 0.2 eV narrower than measured on average, and it can be 1 eV narrower in an ionic crystal."], "caution": "The crystal's structure or ground state is in some doubt; see the notes after the results.", "structure": {"origin_choice": 2, "cell": {"a": 12.483}, "sites": [["Ca", "32e", 0.2323, 0.2323, 0.2323], ["As", "16c", 0, 0, 0], ["Te", "8b", 0.375, 0.375, 0.375]], "relaxed_in": "r²SCAN+rVV10", "starting_structure": "a calculated one from the Alexandria database"}, "values": {"band_gap_eV": 2.08, "gap_type": "direct", "valence_top_at": "Γ", "conduction_bottom_at": "Γ", "least_direct_gap_eV": 2.08, "band_gap_with_spin_orbit_eV": 2.03, "least_direct_gap_with_spin_orbit_eV": 2.03}, "ground_state": {"method": "r²SCAN+rVV10", "program": "dft", "energy_above_hull_meV_per_atom": 107, "band_gap_eV": 1.72, "band_gap_with_spin_orbit_eV": 1.68, "magnetic_order": "none"}, "notes_on_the_results": {"notes": ["The valence bands are as high at L, to within 0.01 eV.", "The remaining notes are on the crystal's structure and ground state.", "The crystal lies 107 meV per atom above another structure of this formula, one from our own calculations in space group I-42d."]}, "run_times": {"this_property": ["HSE06 single point with band energies (14 atoms, 3×3×3 k-mesh, bands at 3 k-points): 22 s on 16 vCPUs (AMD EPYC).", "HSE06 single point (14 atoms, 2×2×2 k-mesh): 10 s on 16 vCPUs (AMD EPYC).", "HSE06+SOC single point (14 atoms, 2×2×2 k-mesh): 35 s on 16 vCPUs (AMD EPYC).", "Together these used 18 vCPU-minutes."]}}